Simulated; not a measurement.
{"film": "amorphous InGaZnO₄", "defect": "an added water molecule", "method": "Plane-wave PAW DFT in our DFT code, at the one k-point (¼, ¼, ¼) and at the film's own fixed lattice. r²SCAN found the structures, with the middle of a smooth cutoff at 330 eV in the searches and then at 540 eV. HSE06, DD-PBE0 and HISS are single points at those structures, at 510 eV. DD-PBE0 has 1/ε∞ = 0.276 of exact exchange, by the film's calculated ε∞, and HISS is a double range-separated hybrid. An even number of electrons was relaxed without spin, and then tested for a lower magnetic state in r²SCAN, but not in the hybrids. \"HSE06, relaxed\" is no single point, but has each structure converged again in HSE06. At each charge DFT relaxed starting structures about the site. Where a first round of those gave a form of the wanted sort, with an even number of electrons, a learned potential proposed more. The lowest form of that sort was taken, which needn't be the lowest in the cell. Where hops were searched, it then settled, step by step, into any lower minimum that it reaches with its charge kept, either over less than 0.2 eV or, if that minimum is no hop away, by a way no higher than its lowest hop. The film wasn't annealed about it. Only the neutral molecule was searched, whole or split into two hydroxyls. For those, each H in turn was also tried on every O within 6 Å of the chosen one, so they needn't be neighbours. The first starts lay within about 3.5 Å of the chosen O, and were followed wherever they relaxed to. No dispersion correction was added, which would lower a molecule's energy in the film. Its turning and rattling are treated as harmonic vibrations, which is crude in a wide void. A formation energy counts from the free molecule at rest. A site that has no such form, as one that traps nothing, has no value. Two sites that lead to one form count once. Each quantity is over the sites that have it in all the methods shown, if there are at least four, and a method that lacks over a fifth of its sites isn't shown. Any groups are by the metals about the defect's anion, or for a level or a filling about the O that was taken out.", "film's_making": "The film is modelled by 8 cubic, periodic and stoichiometric cells of 168 atoms, with no surface and no hydrogen of their own. A learned potential cooled each from a melt, at 10 K/ps from 1,900 to 700 K, at no pressure. r²SCAN relaxed the cells to zero pressure, though a cube keeps a shear stress of about 1 GPa, and aged them: it put a vacancy (neutral, and +2) or a proton at each O, or a hydride beside each metal atom, relaxed, undid that and relaxed again, and kept any form that was over 0.04 eV lower with no O–O or metal–metal bond. A wider search can still find lower ones. A sputtered or ALD film isn't made so, and its structure may differ.", "known_errors": {"levels": "At 30 sites of ten such defects in three compositions, r²SCAN's search was repeated with up to twice the starts and other random shakes. Of their 55 forms, 51 kept their energy within 0.05 eV. The other four differed by 0.3 to 0.5 eV (20 to 35% of r²SCAN's mean gap), two each way, so a search can miss a lower form. In cells four times as large, relaxed again in r²SCAN at the lower cutoff and with no new search, 55 formation energies moved by 0.13 eV, and 39 levels by 0.12 (root mean squares; both about 9% of that gap). Those of charged added O, of two holes and of two trapped electrons moved by up to 0.5. At the same structures, 16 r²SCAN levels differed in VASP by 0.04 eV, and 47 formation energies by 0.08 (root mean squares; 3 and 6% of that gap)."}, "lab_check": {"levels": "No energy or level of this defect in an amorphous film was compared with a measurement, so those and their trends with composition are unchecked. In crystals, the enthalpies of making Zn(OH)₂, GaOOH and In(OH)₃ from their metals' oxides and water vapour were compared with measured ones, at 298 K and with r²SCAN's harmonic modes. HSE06's were 20% off (0.14 eV for each H₂O; a root mean square), within our bar of 0.2 eV, DD-PBE0's 19%, HISS's 18% and r²SCAN's 6%. HSE06's changes between metals were off by 97% of the measured changes (0.2 eV), which misses our bar of 50%, mostly as it binds GaOOH's water too weakly. The other hybrids' were about as far off, and r²SCAN's by 25%."}, "density_g/cm³": 5.84, "sites": "8 in 8 cells, each an O that was chosen beside its cell's widest void", "of_which_are_in_a_lower_form_of_their_cell,_to_which_the_defect_led,_and_needn't_be_typical": 2, "mean_gap_eV": {"r²SCAN": 1.37, "HSE06": 2.49, "DD-PBE0": 3.44, "HISS": 3.4, "HSE06, relaxed": 2.55}, "the formation energy at charge 0, as two hydroxyls, in eV": {"sites": 8, "mean": {"r²SCAN": -1.14, "HSE06": -0.83, "DD-PBE0": -0.87, "HISS": -0.98, "HSE06, relaxed": -0.83}, "standard_deviation": {"r²SCAN": 0.28, "HSE06": 0.31, "DD-PBE0": 0.32, "HISS": 0.38, "HSE06, relaxed": 0.31}, "least": {"r²SCAN": -1.5, "HSE06": -1.31, "DD-PBE0": -1.4, "HISS": -1.7, "HSE06, relaxed": -1.31}, "most": {"r²SCAN": -0.6, "HSE06": -0.28, "DD-PBE0": -0.34, "HISS": -0.49, "HSE06, relaxed": -0.27}}, "the formation energy at charge 0, as a whole molecule, in eV": {"sites": 8, "mean": {"r²SCAN": -0.81, "HSE06": -0.49, "DD-PBE0": -0.52, "HISS": -0.58, "HSE06, relaxed": -0.49}, "standard_deviation": {"r²SCAN": 0.2, "HSE06": 0.22, "DD-PBE0": 0.23, "HISS": 0.25, "HSE06, relaxed": 0.22}, "least": {"r²SCAN": -1.08, "HSE06": -0.8, "DD-PBE0": -0.82, "HISS": -0.92, "HSE06, relaxed": -0.79}, "most": {"r²SCAN": -0.42, "HSE06": -0.1, "DD-PBE0": -0.13, "HISS": -0.22, "HSE06, relaxed": -0.1}}, "the energy of the lowest two hydroxyls over the lowest whole molecule's, in eV": {"sites": 8, "mean": {"r²SCAN": -0.33, "HSE06": -0.33, "DD-PBE0": -0.35, "HISS": -0.4, "HSE06, relaxed": -0.33}, "standard_deviation": {"r²SCAN": 0.14, "HSE06": 0.17, "DD-PBE0": 0.19, "HISS": 0.29, "HSE06, relaxed": 0.16}, "least": {"r²SCAN": -0.57, "HSE06": -0.62, "DD-PBE0": -0.66, "HISS": -0.83, "HSE06, relaxed": -0.62}, "most": {"r²SCAN": -0.18, "HSE06": -0.17, "DD-PBE0": -0.17, "HISS": -0.06, "HSE06, relaxed": -0.17}}}